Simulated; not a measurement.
{"formula": "Pd5Ga2Ge", "space_group": "Pbam", "property": "relaxed structure and formation energy", "method": {"name": "r²SCAN", "program": "dft", "known_error": "On alloys and other crystals with few anions or none in our tests, it missed measured formation enthalpies by 0.05 eV per atom and volumes by 1.5% on average. Its competing phases and elements may have used any of our builds. Put on one zero, their energies agreed within 0.13 meV per atom in nine of ten, but about one magnetic run in fifty ended in another state."}, "notes": ["A learned potential took the relaxation's first steps, and DFT finished it. No distortion of lower symmetry was looked for, except any that an order of spins or orbitals brings, so the crystal may be unstable against one.", "The hull is built from a list of measured and predicted phases of these elements, in the same method. Most of those were relaxed by a learned potential and then loosely by DFT, which in a few left the potential's cell as it was.", "In our tests the cohesive energies of 22 transition metals missed by 0.4 eV per atom on average, and a compound carries its elements' errors in proportion.", "The states at the Fermi level are averaged over about 0.1 eV.", "A label such as Pd1 counts that element's sites, in the structure's order.", "The formation energy is relative to fcc Pd (ferromagnetic in r²SCAN, unlike the real metal; the moments lower that metal by about 10 meV per Pd atom), α-Ga and diamond Ge.", "Our list of phases has no other structure of this formula, so none was compared."], "values": {"formation_energy_eV_per_atom": -0.557, "energy_above_hull_meV_per_atom": 44, "cohesive_energy_eV_per_atom": 4.31, "band_gap_eV": 0.0, "states_at_fermi_level_per_eV_per_atom": 0.38, "unenhanced_sommerfeld_coefficient_mJ_per_K2_per_mol_of_atoms": 0.89, "density_g_per_cm3": 10.42, "volume_Å3_per_atom": 14.82, "magnetic_order": "none", "dimensions_of_bonding": 3, "is_polar": false, "nearest_neighbours_Å": {"Pd–Ge": 2.45, "Pd–Ga": 2.52}, "neighbours": {"Pd1": "4 Ga at 2.67 Å, 2 Ge at 2.80 Å and 6 Pd (4 at 2.89 and 2 at 2.96 Å)", "Pd2": "1 Ge at 2.45 Å, 4 Ga (2 at 2.60 and 2 at 2.74 Å) and 7 Pd (2 at 2.85, 2 at 2.94 and 3 at 2.96 Å)", "Pd3": "2 Ge at 2.49 Å, 4 Ga at 2.52 to 3.19 Å and 7 Pd at 2.89 to 2.96 Å", "Ga": "10 Pd at 2.52 to 3.19 Å", "Ge": "8 Pd (2 at 2.45, 4 at 2.49 and 2 at 2.80 Å) [cube]"}, "shortest_distances_of_other_pairs_Å": {"Ga–Ge": 3.34, "Ga–Ga": 3.45}, "lowest_mixture_of_other_formulas": [{"formula": "Pd2Ga", "space_group": "Pnma", "share_of_atoms": 0.375, "formation_energy_eV_per_atom": -0.645, "structure_is_from": "the Materials Project"}, {"formula": "Pd2Ge", "space_group": "P-62m", "share_of_atoms": 0.375, "formation_energy_eV_per_atom": -0.522, "structure_is_from": "the Materials Project"}, {"formula": "PdGa", "space_group": "P2_13", "share_of_atoms": 0.25, "formation_energy_eV_per_atom": -0.656, "structure_is_from": "the Materials Project"}], "energy_above_that_mixture_meV_per_atom": 44}, "structure": {"cell": {"a": 5.593, "b": 10.493, "c": 4.04}, "sites": [["Pd", "2a", 0, 0, 0], ["Pd", "4g", 0.1191, 0.2753, 0], ["Pd", "4h", 0.1809, 0.5992, 0.5], ["Ga", "4h", 0.1206, 0.8463, 0.5], ["Ge", "2c", 0, 0.5, 0]], "relaxed_in": "r²SCAN", "before_relaxation": {"source": "a calculated one from the Alexandria database", "space_group": "Pbam", "cell": {"a": 5.588, "b": 10.662, "c": 4.086}, "sites": [["Pd", "2a", 0, 0, 0], ["Pd", "4g", 0.1149, 0.2745, 0], ["Pd", "4h", 0.181, 0.6001, 0.5], ["Ga", "4h", 0.1268, 0.8474, 0.5], ["Ge", "2c", 0, 0.5, 0]]}}, "notes_on_the_results": {"notes": ["No lower state came from starting with parallel spins."]}, "run_times": {"relaxation_and_ground_state": ["The learned potential PET-MAD, first guess at the structure, which DFT may not use (16 atoms): 13 s on 4 vCPUs (Intel Xeon).", "r²SCAN single point, 5 runs (16 atoms): from 15 s (140 k-points, light settings) to 58 s (378 k-points) on 4 vCPUs, summing to 2.9 min.", "r²SCAN relaxation (16 atoms, 180 k-points, 6 steps): 37 s on 4 vCPUs (AMD EPYC 9R45).", "r²SCAN single point with band energies (16 atoms, 192 k-points, bands at 183 k-points): 25 s on 16 vCPUs (AMD EPYC).", "Together these used 22 vCPU-minutes."]}}